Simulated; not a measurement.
{"formula": "NdYbS3", "space_group": "Cmcm", "property": "a calculation that gave no result", "of": {"calculation": "small strains"}, "method": {"name": "small strains, for the crystal as relaxed in r²SCAN", "program": "Our DFT code for the ground state"}, "notes": ["The remaining notes are on the crystal's structure and ground state.", "One compound that might be among its lowest competing phases, Nd₄Yb₁₁S₂₂ (structure by analogy, space group C2/m, with 37 atoms in its primitive cell), went uncalculated, so the energy above the hull may be too low.", "Nd is calculated as trivalent, with its 4f electrons held in the core, so their moment and levels are left out. Its PAW file is pslibrary's, regenerated with an added f projector that was set by agreement with VASP.", "r²SCAN binds trivalent Yb too weakly, by about 0.6 eV for each Yb atom beyond its usual error, and divalent YbCl₂ by 0.4, in our tests against measurement. It also puts Yb's filled 4f levels too high, which narrows the gap of a compound of divalent Yb or closes it.", "The ground state's values with spin–orbit coupling are our DFT code's without it, plus the changes that VASP finds in r²SCAN, since our DFT code can't add it with our PAW files that hold 4f electrons in the core.", "r²SCAN can give a metal moments that are too large, or that the real one lacks, and can choose the wrong order."], "caution": "The crystal's structure or ground state is in some doubt; see the notes after the results.", "structure": {"cell": {"a": 3.894, "b": 12.595, "c": 9.509}, "sites": [["Nd", "4c", 0, 0.2526, 0.25], ["Yb", "4a", 0, 0, 0], ["S", "4c", 0, 0.9128, 0.25], ["S", "8f", 0, 0.3569, 0.5654]], "relaxed_in": "r²SCAN", "starting_structure": "a calculated one from the Materials Project"}, "ground_state": {"method": "r²SCAN", "program": "our DFT code", "energy_above_hull_meV_per_atom": 19, "magnetic_order_without_the_4f_moments_of_Nd": "antiferromagnetic"}, "notes_on_the_results": {"notes": ["A strained cell's electrons did not reach self-consistency.", "The remaining notes are on the crystal's structure and ground state.", "One structure of this formula that might lie lower, NdYbS₃ (structure by analogy, space group P2_1/m, with 40 atoms in its primitive cell), went uncalculated, so the energy above the hull may be too low.", "With an open 4f shell on Yb, the crystal may really have a gap: in our tests r²SCAN left none in NaYbS₂, to which HSE06 gave 2.2 eV.", "Spin–orbit coupling takes the ground state's density of states at the Fermi level from 0.16 to 0.24 per eV per atom."]}, "run_times": {"this_calculation": ["Our DFT code, r²SCAN relaxation in a fixed cell for the elastic constants, 6 runs (20 atoms, 392 k-points, spin-polarised): from 39 min to 1.9 h (both of those: 5 steps) on 16 vCPUs (AMD EPYC), summing to 6.4 h.", "Our DFT code, r²SCAN relaxation in a fixed cell for the elastic constants, with its SCF unconverged, 8 runs (20 atoms, 392 k-points, spin-polarised): 20 to 81 min each on 16 vCPUs (AMD EPYC), summing to 5.9 h.", "Together these used 196 vCPU-hours."]}}